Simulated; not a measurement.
{"material": "amorphous SiO₂/largely crystalline HfO₂ with an oxide layer of 50% P and 50% Yb, at 3.6×10¹⁴ cations/cm²", "family": "thinner and thicker dipole layers between amorphous silica and largely crystalline hafnia", "design": {"dopant": "P", "codopant": "Yb", "share": 50, "cations": 4}, "added_cations_1e14_per_cm2": {"P": 1.81, "Yb": 1.81}, "method": "Learned potentials made this structure. NEP89 quenched the two films, and PET-MAD relaxed them, and then, with every mass set to 25 u, melted the middle of the stack at 5000 K, held it at 3200 K for 4.5 ps, cooled it to 1400 K in 9 ps and then to 100 K, and relaxed it. r²SCAN in VASP at 420 eV (PAW, Γ point, dipole correction) then relaxed it for up to 12 steps, towards 0.12 eV/Å. Atoms tagged 0 stayed where the potentials put them, and those tagged 2 moved as one body. A threshold shift is the vacuum step of a blank, which is the same stack with a layer of HfO₂, less this stack's. The learned potential is poor for open 4f shells, so it melted Lu in place of Yb, and only the DFT relaxation tells the two apart. There Yb is trivalent, with its 4f electrons held in the core, so their levels are left out of the gap. In trials with P alone, at eight cations a cell, no chain of bonds joined the silica to the hafnia in 3 of 16 cells. The shift of such a cell is that of two separate faces with the oxide between them, and not of a bonded gate stack. Our DFT code has no PAW file of Eu, Gd or Yb with 4f in the core, so VASP calculated these cells. The undoped ones are our DFT code's. The blank's layer has as many cations as this one. What HSE06 adds to the blank is taken from a blank with eight. No cell was tested for whether bonds still join the silica to the hafnia.", "check_against_measurements": "At this dose the method failed its check. With La, Al and Y, mean shifts from the blank were 0.165 V off, where predicting no shift gives 0.166, though the three came out in the measured order. From the stack with no layer, which wasn't the check's zero, they were 0.05 V off. The measured values were interpolated or scaled from other doses, and the other elements and quantities are unchecked at this one. No measured shift was compared for P. No measured shift was compared for Yb.", "limits": "There is no silicon channel, gate metal or fixed charge, and the layer was put at the interface by hand. The potentials have no explicit long-range electrostatics. PET-MAD's energies favour large dipoles more than r²SCAN's do, so it probably exaggerates differences between layers. The slab's free faces can set its gap. The melt's height is fixed by an assumed volume for each oxide, which the added thickness mostly repeats.", "note": "This is one small glass. Its step scatters from glass to glass by 0.6 to 1.2 V, depending on the layer, so only the mean of many is a prediction. A state's shares are of its weight inside VASP's PAW spheres, and another division would give other shares.", "zero_of_the_shifts": "The blank only adds HfO₂ to HfO₂, which should shift nothing, yet its vacuum step lies 0.21 ± 0.05 V from that of the stack with no layer, for an unknown cause. So the zero of these shifts is unsure by about that much, and those from the blank were mostly more negative than the measured ones. This layer's mean shift is negative from the blank and positive from the stack with no layer, so the calculation doesn't show which way it moves a threshold.", "threshold_shift_of_all_cells_V": {"mean": -0.205, "standard_error": 0.078, "cells": 126, "mean_from_the_stack_with_no_layer": 0.014}, "r2SCAN": {"vacuum_step_hafnia_less_silica_eV": -2.217, "slab_gap_eV": 3.26, "highest_filled_state_shares": {"O": 0.89, "Si": 0.0, "Hf": 0.07, "Yb": 0.04, "P": 0.0}, "lowest_empty_state_shares": {"O": 0.13, "Si": 0.0, "Hf": 0.87, "Yb": 0.0, "P": 0.0}, "threshold_shift_V": 0.262, "largest_force_left_eV_per_angstrom": 0.095, "dopants": {"P": {"effective_coordination_number": 3.9, "oxygen_bond_angstrom": 1.535, "share_of_its_oxygens_on_Si": 0.0, "share_of_its_oxygens_on_Hf": 0.88}, "Yb": {"effective_coordination_number": 4.6, "oxygen_bond_angstrom": 2.155, "share_of_its_oxygens_on_Si": 0.5, "share_of_its_oxygens_on_Hf": 0.6}}, "Si_O_Si_bridges": 44, "oxygens_on_one_Si": 8, "O_O_bonds": 0}, "structure_from_the_learned_potentials": {"cell_angstrom": [10.5, 10.5, 28.0], "elements": "O O O O O Si O Si O O O O Si O Si O Si O Si O O O O Si O Si Si Si O Si O O O Si O Si Si O Si Si O O Si O O Si O Si O O O O O O O Si Si O O O O Si O O O O O O Si O O Si O O O O Hf O Hf Hf Hf Hf O O O O O O O Hf O O O O O O Hf O Hf Hf O O O O O O Hf O O O O Hf O Hf O O O Hf O Hf O O O O Hf O O O O O Hf Hf Hf O O Hf Hf O O Hf O Hf Hf Hf O O O Yb P O O P O O Yb O", "tags": "111010001010100110011111111010010001111111010010001100111010000001000010112111222221212221211121221211112122112121212222221122122212111112112112111111111111", "positions_angstrom": [[4.108, 2.012, 10.199], [2.721, 7.518, 9.772], [6.196, 5.444, 11.945], [7.817, 4.798, 8.014], [0.074, 4.553, 12.187], [1.522, 1.25, 6.264], [5.402, 3.393, 7.758], [4.64, 0.647, 6.395], [4.199, 1.573, 17.1], [2.52, 8.545, 5.444], [4.105, 4.965, 9.72], [1.077, 5.396, 6.744], [4.409, 0.556, 9.499], [9.558, 6.74, 7.976], [8.636, 4.002, 6.858], [9.613, 0.878, 9.437], [3.045, 6.05, 10.399], [3.071, 0.876, 6.15], [10.462, 2.067, 8.617], [4.576, 8.362, 14.743], [2.411, 8.998, 12.589], [7.424, 6.568, 9.748], [3.705, 1.13, 12.614], [9.938, 5.954, 11.64], [0.447, 2.977, 9.848], [0.848, 8.629, 12.5], [6.444, 9.578, 11.504], [1.106, 8.886, 6.161], [8.514, 6.516, 12.178], [4.436, 5.568, 5.762], [0.708, 10.421, 5.701], [1.691, 5.199, 10.322], [4.964, 9.688, 5.761], [10.241, 6.297, 6.556], [1.336, 2.779, 5.658], [4.032, 6.894, 15.155], [4.759, 5.233, 12.651], [7.957, 9.879, 10.96], [3.651, 2.452, 11.744], [9.289, 0.319, 10.951], [3.631, 6.158, 11.907], [9.628, 5.415, 10.12], [2.011, 4.146, 6.29], [0.022, 9.856, 11.678], [1.316, 8.785, 7.788], [4.153, 4.334, 8.242], [2.129, 2.977, 11.752], [5.995, 3.208, 6.233], [0.04, 7.7, 5.778], [4.352, 5.691, 7.383], [0.479, 7.193, 11.851], [9.127, 1.39, 12.125], [7.597, 3.036, 6.128], [9.241, 5.176, 5.889], [3.016, 10.182, 9.404], [1.041, 3.888, 11.025], [7.109, 6.619, 11.34], [9.753, 3.099, 7.599], [6.277, 7.968, 11.521], [5.626, 4.54, 5.368], [3.855, 8.33, 7.683], [4.02, 8.399, 6.053], [4.667, 7.1, 5.317], [5.421, 1.825, 5.629], [1.115, 1.322, 7.809], [5.439, 10.24, 10.423], [2.792, 3.655, 7.644], [5.012, 0.698, 7.979], [2.661, 8.774, 8.705], [3.067, 4.83, 5.249], [4.501, 3.647, 12.448], [8.626, 5.834, 8.944], [9.376, 6.298, 19.093], [9.923, 3.778, 15.741], [2.274, 2.006, 22.75], [5.252, 0.816, 15.016], [4.256, 7.831, 18.866], [5.69, 1.056, 19.244], [7.524, 8.404, 22.323], [2.272, 5.818, 21.228], [0.524, 8.405, 22.326], [0.524, 3.153, 22.325], [7.524, 6.931, 20.935], [0.854, 9.282, 17.309], [0.523, 9.655, 20.741], [6.808, 8.144, 16.607], [0.524, 1.682, 20.935], [5.775, 7.259, 22.749], [0.524, 4.405, 20.743], [7.402, 7.502, 18.314], [9.272, 9.698, 22.696], [3.516, 9.301, 17.837], [0.79, 4.372, 18.042], [4.772, 5.751, 14.213], [9.273, 2.006, 22.749], [9.313, 1.053, 19.144], [4.024, 8.404, 22.326], [7.523, 1.681, 20.935], [5.609, 4.873, 17.381], [5.773, 5.817, 21.227], [3.648, 4.189, 17.939], [0.769, 1.927, 16.898], [6.033, 3.392, 18.648], [2.466, 6.582, 15.308], [2.273, 7.257, 22.752], [9.134, 8.522, 17.946], [5.773, 0.568, 21.225], [9.274, 7.257, 22.751], [5.98, 8.601, 19.115], [0.534, 6.707, 17.109], [4.022, 4.403, 20.744], [0.361, 7.775, 18.792], [7.523, 9.654, 20.739], [2.261, 5.478, 17.054], [4.022, 9.654, 20.742], [5.598, 3.274, 15.908], [2.271, 9.699, 22.699], [2.273, 0.568, 21.226], [0.524, 6.932, 20.936], [9.274, 0.569, 21.224], [5.774, 2.008, 22.75], [5.773, 4.449, 22.701], [2.573, 10.488, 15.197], [8.723, 9.927, 15.14], [7.524, 3.153, 22.326], [4.024, 1.681, 20.936], [9.11, 6.639, 15.638], [4.023, 6.93, 20.939], [7.521, 4.404, 20.742], [2.271, 4.448, 22.702], [7.504, 1.92, 18.676], [9.274, 5.818, 21.226], [9.87, 8.368, 15.894], [6.786, 1.266, 16.833], [5.592, 6.1, 19.06], [2.306, 0.125, 17.112], [4.178, 2.489, 18.96], [9.273, 4.447, 22.699], [2.264, 1.454, 19.018], [3.742, 10.018, 13.687], [5.774, 9.699, 22.699], [0.259, 2.602, 18.811], [9.456, 5.225, 17.13], [4.024, 3.153, 22.327], [4.371, 6.515, 16.799], [0.666, 2.049, 14.437], [8.922, 3.372, 18.263], [10.009, 0.471, 13.751], [5.455, 1.781, 16.171], [7.457, 5.569, 17.334], [2.31, 6.722, 18.987], [0.713, 2.953, 15.641], [1.931, 3.866, 15.706], [6.008, 9.944, 13.021], [6.623, 9.558, 15.163], [0.261, 8.828, 14.021]]}, "structure_after_r2SCAN": {"cell_angstrom": [10.5, 10.5, 28.0], "elements": "O O O O O Si O Si O O O O Si O Si O Si O Si O O O O Si O Si Si Si O Si O O O Si O Si Si O Si Si O O Si O O Si O Si O O O O O O O Si Si O O O O Si O O O O O O Si O O Si O O O O Hf O Hf Hf Hf Hf O O O O O O O Hf O O O O O O Hf O Hf Hf O O O O O O Hf O O O O Hf O Hf O O O Hf O Hf O O O O Hf O O O O O Hf Hf Hf O O Hf Hf O O Hf O Hf Hf Hf O O O Yb P O O P O O Yb O", "tags": "111010001010100110011111111010010001111111010010001100111010000001000010112111222221212221211121221211112122112121212222221122122212111112112112111111111111", "positions_angstrom": [[4.103, 2.08, 10.097], [2.721, 7.535, 9.782], [6.183, 5.435, 11.819], [7.817, 4.798, 8.014], [0.069, 4.581, 12.183], [1.522, 1.25, 6.264], [5.402, 3.393, 7.758], [4.64, 0.647, 6.395], [4.138, 1.673, 16.768], [2.52, 8.545, 5.444], [4.078, 4.969, 9.718], [1.077, 5.396, 6.744], [4.381, 0.586, 9.468], [9.558, 6.74, 7.976], [8.636, 4.002, 6.858], [9.566, 0.87, 9.337], [3.011, 6.053, 10.378], [3.071, 0.876, 6.15], [10.462, 2.067, 8.617], [4.588, 8.455, 14.538], [2.404, 8.986, 12.419], [7.437, 6.632, 9.698], [3.645, 1.113, 12.399], [9.889, 5.958, 11.631], [0.42, 2.942, 9.882], [0.838, 8.638, 12.348], [6.456, 9.572, 11.386], [1.106, 8.886, 6.161], [8.471, 6.558, 12.145], [4.436, 5.568, 5.762], [0.708, 10.421, 5.701], [1.638, 5.233, 10.245], [4.964, 9.688, 5.761], [10.241, 6.297, 6.556], [1.336, 2.779, 5.658], [4.047, 6.993, 14.929], [4.779, 5.211, 12.576], [7.964, 9.777, 10.798], [3.66, 2.502, 11.642], [9.254, 0.265, 10.818], [3.591, 6.114, 11.899], [9.573, 5.361, 10.135], [2.011, 4.146, 6.29], [0.032, 9.853, 11.506], [1.316, 8.785, 7.788], [4.153, 4.334, 8.242], [2.178, 3.102, 11.697], [5.995, 3.208, 6.233], [0.04, 7.7, 5.778], [4.352, 5.691, 7.383], [0.438, 7.196, 11.755], [9.046, 1.323, 11.998], [7.597, 3.036, 6.128], [9.241, 5.176, 5.889], [3.001, 10.196, 9.392], [1.018, 3.931, 10.993], [7.08, 6.648, 11.277], [9.753, 3.099, 7.599], [6.205, 7.972, 11.453], [5.626, 4.54, 5.368], [3.855, 8.33, 7.683], [4.02, 8.399, 6.053], [4.667, 7.1, 5.317], [5.421, 1.825, 5.629], [1.115, 1.322, 7.809], [5.428, 10.276, 10.373], [2.792, 3.655, 7.644], [5.012, 0.698, 7.979], [2.661, 8.774, 8.705], [3.067, 4.83, 5.249], [4.556, 3.615, 12.42], [8.626, 5.834, 8.944], [9.344, 6.325, 18.736], [9.942, 3.87, 15.376], [2.248, 2.086, 22.356], [5.122, 0.9, 14.693], [4.236, 7.846, 18.468], [5.665, 1.151, 18.87], [7.498, 8.484, 21.929], [2.246, 5.898, 20.834], [0.497, 8.485, 21.932], [0.498, 3.234, 21.931], [7.498, 7.011, 20.541], [0.824, 9.351, 17.055], [0.497, 9.736, 20.347], [6.897, 8.22, 16.303], [0.498, 1.763, 20.542], [5.748, 7.339, 22.355], [0.498, 4.486, 20.349], [7.388, 7.52, 18.02], [9.245, 9.778, 22.303], [3.503, 9.352, 17.478], [0.755, 4.427, 17.679], [4.857, 5.789, 14.131], [9.246, 2.086, 22.355], [9.272, 1.132, 18.768], [3.998, 8.484, 21.932], [7.496, 1.761, 20.541], [5.592, 4.952, 16.974], [5.747, 5.898, 20.833], [3.641, 4.286, 17.575], [0.752, 2.006, 16.522], [6.007, 3.452, 18.22], [2.483, 6.658, 15.025], [2.247, 7.337, 22.358], [9.115, 8.569, 17.712], [5.746, 0.648, 20.831], [9.247, 7.337, 22.357], [5.936, 8.618, 18.776], [0.506, 6.781, 16.773], [3.995, 4.484, 20.35], [0.348, 7.824, 18.463], [7.497, 9.735, 20.346], [2.22, 5.539, 16.733], [3.995, 9.734, 20.348], [5.552, 3.342, 15.548], [2.245, 9.779, 22.306], [2.246, 0.649, 20.832], [0.498, 7.012, 20.542], [9.247, 0.649, 20.83], [5.747, 2.088, 22.356], [5.746, 4.53, 22.308], [2.466, 10.535, 14.906], [8.738, 10.047, 14.958], [7.497, 3.233, 21.932], [3.997, 1.762, 20.542], [9.08, 6.693, 15.324], [3.997, 7.01, 20.545], [7.495, 4.485, 20.348], [2.244, 4.529, 22.308], [7.468, 1.994, 18.3], [9.247, 5.898, 20.833], [9.796, 8.427, 15.663], [6.708, 1.308, 16.454], [5.603, 6.126, 18.709], [2.273, 0.173, 16.819], [4.156, 2.598, 18.597], [9.247, 4.527, 22.305], [2.238, 1.515, 18.659], [3.715, 10.039, 13.482], [5.748, 9.779, 22.305], [0.212, 2.662, 18.416], [9.422, 5.286, 16.762], [3.997, 3.233, 21.933], [4.36, 6.655, 16.57], [0.714, 2.175, 14.062], [8.89, 3.417, 17.855], [10.067, 0.51, 13.576], [5.37, 1.865, 15.82], [7.43, 5.614, 16.989], [2.282, 6.757, 18.659], [0.73, 3.051, 15.274], [1.944, 3.96, 15.38], [6.1, 10.007, 12.894], [6.646, 9.755, 14.986], [0.241, 8.864, 13.859]]}, "run_times": ["melt and quench of 2 cells with the learned potential PET-MAD, 64 runs (156 atoms): 1,892 to 5,159 s each on 4 vCPUs (AMD EPYC, Intel Xeon).", "r²SCAN relaxation in VASP, 128 runs (156 atoms): 728 to 9,802 s each on 16 vCPUs (AMD EPYC, Intel Xeon).", "HSE06 single point in VASP, 4 runs (156 atoms): 1,035 to 1,265 s each on 16 vCPUs (AMD EPYC, Intel Xeon)."]}